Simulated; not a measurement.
{"material": "amorphous Y₀.₆Ho₀.₄O₁.₅ on 4H-SiC", "family": "amorphous insulators on GaN and silicon carbide", "design": {"channel": "4H-SiC", "host": "Y", "guest": "Ho", "share": 0.4, "nitrogen": 0}, "what": "one periodic stack of partly crystallised Y₀.₆Ho₀.₄O₁.₅ and 4H-SiC(0001), with two interfaces", "formula": "Ho15Y23C120H24O69Si120", "method": "Quenched from the melt with the learned potential PET-MAD, and partly relaxed in r²SCAN (our DFT code) with the channel's inner planes held. The barriers use this stack's line-up, HSE06 edges for the channel, and dielectric-dependent PBE0 edges for the vibrating glass. The channel is two mirrored halves, whose backs are capped with hydrogen and face each other across a gap.", "check_against_measurements": {"summary": "Barriers for holes were compared with 18 photoemission values from three groups, mostly of simple oxides on GaN. A change of insulator within one group's values was 0.63 eV off, against 1.03 eV for predicting no change, but among the metal oxides alone it was hardly better than predicting no change. Barriers for electrons failed the same check (1.6 eV off, no better than no change), and oxynitrides, the interface's own dipole and the other properties are unchecked.", "properties": {"barrier for holes": {"bar": "missed, with an error in a change of 0.63 eV, where 0.5 was allowed and predicting no change gives 1.03", "least_change_taken_as_resolved": "0.65 eV"}}, "failed": {"barrier for electrons": "an error in a change of 1.63 eV, against a bar of 0.50 and 1.60 for predicting no change"}}, "known_limit": "Against 12 measured cases on GaN and SiC, ten of this method's conduction edges were within about 0.8 eV, as often high as low. MgO's was about 3 eV too low, and that of an oxide of Al and Ti 1.5 eV too high. So a change in the barrier for electrons between insulators was no better than predicting none. Where our DFT code holds a lanthanide's 4f shell in the core, it uses pslibrary's PAW files with an added f projector. That projector was set by agreement with VASP, so a repeat in VASP isn't wholly independent.", "caveats": ["The learned potential treated Ho as Y. DFT has Ho with its 4f shell in the core, so the edges leave out any 4f levels.", "By our own rule, a cell is partly crystallised if its cations' strongest Bragg peak is over half a perfect crystal's. Glassy ones have 0.15 to 0.4 of it, and some lie between.", "The hybrid's gaps of these glasses can miss those of real films by about 2 eV either way. Silica's is 9.9 eV against a measured 8.9 (Afanas'ev and Stesmans, 2000), and MgO's barriers on GaN are 2.3 eV for holes and 0.1 for electrons, against a measured 1.2 and 2.8 (Supardan and colleagues, 2019)."], "quench_ps": 13.8, "partly_crystallised": true, "strongest_bragg_peak_of_the_cations": 0.753, "barriers_ev": {"electrons": -0.353, "holes": 2.816}, "r2scan_gap_at_one_k_point_ev": 2.095, "largest_force_left_ev_angstrom": 0.44, "structure_from_learned_potential": {"lattice_angstrom": [[9.228, 5.328, 0.0], [-9.228, 5.328, 0.0], [0.0, 0.0, 45.152]], "sites_fractional": [["Si", 0.0024, 0.5034, 0.6086], ["Si", 0.1701, 0.8382, 0.6072], ["Si", 0.0001, 0.0108, 0.6068], ["Si", 0.1711, 0.339, 0.6071], ["Si", 0.3355, 0.672, 0.6061], ["Si", 0.3312, 0.1687, 0.6084], ["Si", 0.5046, 0.5025, 0.6066], ["Si", 0.6676, 0.8328, 0.6084], ["Si", 0.5016, 0.0089, 0.6068], ["Si", 0.6725, 0.3455, 0.6071], ["Si", 0.8444, 0.6784, 0.6074], ["Si", 0.8298, 0.1677, 0.6081], ["C", 0.1677, 0.6701, 0.5931], ["C", 0.334, 0.0042, 0.5932], ["C", 0.1688, 0.1724, 0.593], ["C", 0.3377, 0.5052, 0.5931], ["C", 0.5031, 0.8395, 0.5937], ["C", 0.4999, 0.3345, 0.5933], ["C", 0.6714, 0.6695, 0.5935], ["C", 0.8305, 0.0018, 0.5933], ["C", 0.6686, 0.1746, 0.5933], ["C", 0.8396, 0.5086, 0.5933], ["C", 0.0062, 0.8442, 0.5932], ["C", 0.0005, 0.3349, 0.5943], ["Si", 0.1664, 0.6671, 0.5514], ["Si", 0.3332, 0.0007, 0.5514], ["Si", 0.1671, 0.1675, 0.5513], ["Si", 0.3339, 0.5006, 0.5512], ["Si", 0.5008, 0.8346, 0.5515], ["Si", 0.4997, 0.3331, 0.5515], ["Si", 0.6677, 0.6672, 0.5515], ["Si", 0.8325, 0.0001, 0.5515], ["Si", 0.6671, 0.1682, 0.5514], ["Si", 0.8345, 0.5015, 0.5515], ["Si", 0.0011, 0.8352, 0.5514], ["Si", 0.9997, 0.3334, 0.5519], ["C", 0.1667, 0.5, 0.5373], ["C", 0.3333, 0.8333, 0.5373], ["C", 0.1667, 1.0, 0.5373], ["C", 0.3333, 0.3333, 0.5373], ["C", 0.5, 0.6667, 0.5373], ["C", 0.5, 0.1667, 0.5373], ["C", 0.6667, 0.5, 0.5373], ["C", 0.8333, 0.8333, 0.5373], ["C", 0.6667, 1.0, 0.5373], ["C", 0.8333, 0.3333, 0.5373], ["C", 0.0, 0.6667, 0.5373], ["C", 0.0, 0.1667, 0.5373], ["Si", 0.1667, 0.5, 0.4954], ["Si", 0.3333, 0.8333, 0.4954], ["Si", 0.1667, 1.0, 0.4954], ["Si", 0.3333, 0.3333, 0.4954], ["Si", 0.5, 0.6667, 0.4954], ["Si", 0.5, 0.1667, 0.4954], ["Si", 0.6667, 0.5, 0.4954], ["Si", 0.8333, 0.8333, 0.4954], ["Si", 0.6667, 1.0, 0.4954], ["Si", 0.8333, 0.3333, 0.4954], ["Si", 0.0, 0.6667, 0.4954], ["Si", 0.0, 0.1667, 0.4954], ["C", 0.1667, 0.6667, 0.4814], ["C", 0.3333, 0.0, 0.4814], ["C", 0.1667, 0.1667, 0.4814], ["C", 0.3333, 0.5, 0.4814], ["C", 0.5, 0.8333, 0.4814], ["C", 0.5, 0.3333, 0.4814], ["C", 0.6667, 0.6667, 0.4814], ["C", 0.8333, 0.0, 0.4814], ["C", 0.6667, 0.1667, 0.4814], ["C", 0.8333, 0.5, 0.4814], ["C", 0.0, 0.8333, 0.4814], ["C", 0.0, 0.3333, 0.4814], ["Si", 0.1667, 0.6667, 0.4396], ["Si", 0.3333, 0.0, 0.4396], ["Si", 0.1667, 0.1667, 0.4396], ["Si", 0.3333, 0.5, 0.4396], ["Si", 0.5, 0.8333, 0.4396], ["Si", 0.5, 0.3333, 0.4396], ["Si", 0.6667, 0.6667, 0.4396], ["Si", 0.8333, 0.0, 0.4396], ["Si", 0.6667, 0.1667, 0.4396], ["Si", 0.8333, 0.5, 0.4396], ["Si", 0.0, 0.8333, 0.4396], ["Si", 0.0, 0.3333, 0.4396], ["C", 1.0, 0.5, 0.4258], ["C", 0.1667, 0.8333, 0.4258], ["C", 0.0, 0.0, 0.4258], ["C", 0.1667, 0.3333, 0.4258], ["C", 0.3333, 0.6667, 0.4258], ["C", 0.3333, 0.1667, 0.4258], ["C", 0.5, 0.5, 0.4258], ["C", 0.6667, 0.8333, 0.4258], ["C", 0.5, 1.0, 0.4258], ["C", 0.6667, 0.3333, 0.4258], ["C", 0.8333, 0.6667, 0.4258], ["C", 0.8333, 0.1667, 0.4258], ["Si", 1.0, 0.5, 0.3839], ["Si", 0.1667, 0.8333, 0.3839], ["Si", 0.0, 0.0, 0.3839], ["Si", 0.1667, 0.3333, 0.3839], ["Si", 0.3333, 0.6667, 0.3839], ["Si", 0.3333, 0.1667, 0.3839], ["Si", 0.5, 0.5, 0.3839], ["Si", 0.6667, 0.8333, 0.3839], ["Si", 0.5, 1.0, 0.3839], ["Si", 0.6667, 0.3333, 0.3839], ["Si", 0.8333, 0.6667, 0.3839], ["Si", 0.8333, 0.1667, 0.3839], ["C", 0.1667, 0.6667, 0.3699], ["C", 0.3333, 0.0, 0.3699], ["C", 0.1667, 0.1667, 0.3699], ["C", 0.3333, 0.5, 0.3699], ["C", 0.5, 0.8333, 0.3699], ["C", 0.5, 0.3333, 0.3699], ["C", 0.6667, 0.6667, 0.3699], ["C", 0.8333, 0.0, 0.3699], ["C", 0.6667, 0.1667, 0.3699], ["C", 0.8333, 0.5, 0.3699], ["C", 0.0, 0.8333, 0.3699], ["C", 0.0, 0.3333, 0.3699], ["H", 0.1667, 0.6667, 0.3462], ["H", 0.3333, 0.0, 0.3462], ["H", 0.1667, 0.1667, 0.3462], ["H", 0.3333, 0.5, 0.3462], ["H", 0.5, 0.8333, 0.3462], ["H", 0.5, 0.3333, 0.3462], ["H", 0.6667, 0.6667, 0.3462], ["H", 0.8333, 0.0, 0.3462], ["H", 0.6667, 0.1667, 0.3462], ["H", 0.8333, 0.5, 0.3462], ["H", 0.0, 0.8333, 0.3462], ["H", 0.0, 0.3333, 0.3462], ["Si", 0.0042, 0.5025, 0.0002], ["Si", 0.167, 0.8341, 0.0007], ["Si", 0.998, 0.003, 0.0007], ["Si", 0.1678, 0.3337, 0.0016], ["Si", 0.3339, 0.6676, 0.9985], ["Si", 0.3289, 0.1657, 0.9998], ["Si", 0.5027, 0.5014, 0.9991], ["Si", 0.6666, 0.8363, 0.9978], ["Si", 0.496, 0.0047, 0.9996], ["Si", 0.6634, 0.3345, 0.0016], ["Si", 0.8373, 0.6669, 0.9987], ["Si", 0.8275, 0.1693, 0.9997], ["C", 0.1691, 0.6682, 0.014], ["C", 0.3308, 0.0014, 0.0144], ["C", 0.1652, 0.1667, 0.0148], ["C", 0.336, 0.5027, 0.0134], ["C", 0.4998, 0.8358, 0.0122], ["C", 0.4962, 0.3337, 0.014], ["C", 0.6692, 0.6696, 0.0123], ["C", 0.8301, 0.0022, 0.0132], ["C", 0.6637, 0.1678, 0.0145], ["C", 0.8351, 0.5009, 0.0138], ["C", 0.9997, 0.835, 0.0135], ["C", 0.9988, 0.3332, 0.0137], ["Si", 0.1674, 0.6669, 0.0557], ["Si", 0.3329, 0.0003, 0.0559], ["Si", 0.1666, 0.1665, 0.0562], ["Si", 0.3343, 0.5009, 0.0555], ["Si", 0.5, 0.8336, 0.055], ["Si", 0.4989, 0.3334, 0.0558], ["Si", 0.6672, 0.6674, 0.055], ["Si", 0.8323, 0.0001, 0.0554], ["Si", 0.6662, 0.1666, 0.056], ["Si", 0.8339, 0.5005, 0.0557], ["Si", 0.9997, 0.8334, 0.0556], ["Si", 0.9994, 0.3331, 0.0557], ["C", 0.1667, 0.5, 0.0696], ["C", 0.3333, 0.8333, 0.0696], ["C", 0.1667, 1.0, 0.0696], ["C", 0.3333, 0.3333, 0.0696], ["C", 0.5, 0.6667, 0.0696], ["C", 0.5, 0.1667, 0.0696], ["C", 0.6667, 0.5, 0.0696], ["C", 0.8333, 0.8333, 0.0696], ["C", 0.6667, 1.0, 0.0696], ["C", 0.8333, 0.3333, 0.0696], ["C", 0.0, 0.6667, 0.0696], ["C", 0.0, 0.1667, 0.0696], ["Si", 0.1667, 0.5, 0.1115], ["Si", 0.3333, 0.8333, 0.1115], ["Si", 0.1667, 1.0, 0.1115], ["Si", 0.3333, 0.3333, 0.1115], ["Si", 0.5, 0.6667, 0.1115], ["Si", 0.5, 0.1667, 0.1115], ["Si", 0.6667, 0.5, 0.1115], ["Si", 0.8333, 0.8333, 0.1115], ["Si", 0.6667, 1.0, 0.1115], ["Si", 0.8333, 0.3333, 0.1115], ["Si", 0.0, 0.6667, 0.1115], ["Si", 0.0, 0.1667, 0.1115], ["C", 0.1667, 0.6667, 0.1255], ["C", 0.3333, 0.0, 0.1255], ["C", 0.1667, 0.1667, 0.1255], ["C", 0.3333, 0.5, 0.1255], ["C", 0.5, 0.8333, 0.1255], ["C", 0.5, 0.3333, 0.1255], ["C", 0.6667, 0.6667, 0.1255], ["C", 0.8333, 0.0, 0.1255], ["C", 0.6667, 0.1667, 0.1255], ["C", 0.8333, 0.5, 0.1255], ["C", 0.0, 0.8333, 0.1255], ["C", 0.0, 0.3333, 0.1255], ["Si", 0.1667, 0.6667, 0.1673], ["Si", 0.3333, 0.0, 0.1673], ["Si", 0.1667, 0.1667, 0.1673], ["Si", 0.3333, 0.5, 0.1673], ["Si", 0.5, 0.8333, 0.1673], ["Si", 0.5, 0.3333, 0.1673], ["Si", 0.6667, 0.6667, 0.1673], ["Si", 0.8333, 0.0, 0.1673], ["Si", 0.6667, 0.1667, 0.1673], ["Si", 0.8333, 0.5, 0.1673], ["Si", 0.0, 0.8333, 0.1673], ["Si", 0.0, 0.3333, 0.1673], ["C", 1.0, 0.5, 0.1811], ["C", 0.1667, 0.8333, 0.1811], ["C", 0.0, 0.0, 0.1811], ["C", 0.1667, 0.3333, 0.1811], ["C", 0.3333, 0.6667, 0.1811], ["C", 0.3333, 0.1667, 0.1811], ["C", 0.5, 0.5, 0.1811], ["C", 0.6667, 0.8333, 0.1811], ["C", 0.5, 1.0, 0.1811], ["C", 0.6667, 0.3333, 0.1811], ["C", 0.8333, 0.6667, 0.1811], ["C", 0.8333, 0.1667, 0.1811], ["Si", 1.0, 0.5, 0.2231], ["Si", 0.1667, 0.8333, 0.2231], ["Si", 0.0, 0.0, 0.2231], ["Si", 0.1667, 0.3333, 0.2231], ["Si", 0.3333, 0.6667, 0.2231], ["Si", 0.3333, 0.1667, 0.2231], ["Si", 0.5, 0.5, 0.2231], ["Si", 0.6667, 0.8333, 0.2231], ["Si", 0.5, 1.0, 0.2231], ["Si", 0.6667, 0.3333, 0.2231], ["Si", 0.8333, 0.6667, 0.2231], ["Si", 0.8333, 0.1667, 0.2231], ["C", 0.1667, 0.6667, 0.237], ["C", 0.3333, 0.0, 0.237], ["C", 0.1667, 0.1667, 0.237], ["C", 0.3333, 0.5, 0.237], ["C", 0.5, 0.8333, 0.237], ["C", 0.5, 0.3333, 0.237], ["C", 0.6667, 0.6667, 0.237], ["C", 0.8333, 0.0, 0.237], ["C", 0.6667, 0.1667, 0.237], ["C", 0.8333, 0.5, 0.237], ["C", 0.0, 0.8333, 0.237], ["C", 0.0, 0.3333, 0.237], ["H", 0.1667, 0.6667, 0.2607], ["H", 0.3333, 0.0, 0.2607], ["H", 0.1667, 0.1667, 0.2607], ["H", 0.3333, 0.5, 0.2607], ["H", 0.5, 0.8333, 0.2607], ["H", 0.5, 0.3333, 0.2607], ["H", 0.6667, 0.6667, 0.2607], ["H", 0.8333, 0.0, 0.2607], ["H", 0.6667, 0.1667, 0.2607], ["H", 0.8333, 0.5, 0.2607], ["H", 0.0, 0.8333, 0.2607], ["H", 0.0, 0.3333, 0.2607], ["O", 0.3301, 0.6604, 0.9618], ["O", 0.9602, 0.1978, 0.7533], ["Y", 0.6972, 0.5769, 0.6746], ["O", 0.273, 0.4214, 0.8535], ["Y", 0.9664, 0.7027, 0.7393], ["O", 0.1153, 0.9975, 0.8521], ["Y", 0.2159, 0.2143, 0.8763], ["O", 0.7278, 0.2207, 0.7923], ["O", 0.5171, 0.5628, 0.7057], ["O", 0.0212, 0.0573, 0.9045], ["O", 0.5238, 0.6414, 0.8314], ["Y", 0.4824, 0.6949, 0.739], ["O", 0.2866, 0.9446, 0.8058], ["O", 0.6903, 0.7192, 0.7557], ["Y", 0.9367, 0.1791, 0.8031], ["Y", 0.2228, 0.712, 0.802], ["O", 0.8679, 0.703, 0.6435], ["Y", 0.6963, 0.6762, 0.9322], ["O", 0.5093, 0.5008, 0.6433], ["Ho", 0.0019, 0.2132, 0.6743], ["O", 0.3842, 0.8427, 0.9043], ["O", 0.8524, 0.9431, 0.8138], ["Ho", 0.3752, 0.916, 0.7314], ["O", 0.1347, 0.3574, 0.9055], ["O", 0.6506, 0.4679, 0.7879], ["O", 0.3257, 0.1618, 0.6446], ["Ho", 0.355, 0.5195, 0.6716], ["O", 0.9371, 0.1973, 0.8529], ["O", 0.3141, 0.0891, 0.9014], ["Ho", 0.9955, 0.1898, 0.937], ["O", 0.5929, 0.9384, 0.7488], ["Ho", 0.0632, 0.9195, 0.8065], ["Y", 0.2793, 0.9306, 0.8679], ["Ho", 0.5431, 0.5022, 0.8705], ["O", 0.4059, 0.1843, 0.7561], ["O", 0.1666, 0.8309, 0.9644], ["Y", 0.475, 0.7737, 0.8672], ["O", 0.4399, 0.3071, 0.8359], ["Y", 0.4914, 0.247, 0.9295], ["Y", 0.8793, 0.9521, 0.8658], ["O", 0.0918, 0.8009, 0.901], ["Y", 0.8289, 0.4061, 0.9346], ["O", 0.8738, 0.6918, 0.8298], ["O", 0.6423, 0.3919, 0.705], ["Ho", 0.5908, 0.965, 0.9302], ["O", 0.9985, 0.0144, 0.9645], ["O", 0.5409, 0.0855, 0.7056], ["Y", 0.1705, 0.6672, 0.6729], ["Ho", 0.6139, 0.9541, 0.6729], ["Ho", 0.5487, 0.4277, 0.7437], ["O", 0.4978, 0.6456, 0.9018], ["O", 0.8563, 0.4195, 0.8484], ["Ho", 0.0474, 0.9076, 0.6729], ["O", 0.5098, 0.5036, 0.9622], ["O", 0.3336, 0.6707, 0.6426], ["O", 0.4094, 0.7704, 0.699], ["Y", 0.9029, 0.6292, 0.8754], ["O", 0.286, 0.6905, 0.7573], ["O", 0.685, 0.9626, 0.8824], ["Y", 0.7325, 0.1822, 0.739], ["O", 0.8013, 0.0787, 0.7032], ["O", 0.8171, 0.1748, 0.9629], ["O", 0.8445, 0.6623, 0.9624], ["O", 0.4027, 0.3609, 0.9044], ["Y", 0.8535, 0.4697, 0.8005], ["O", 0.6606, 0.8203, 0.6446], ["Y", 0.1771, 0.6905, 0.9306], ["O", 0.1828, 0.3452, 0.6435], ["O", 0.4902, 0.0184, 0.9639], ["O", 0.9995, 0.0321, 0.643], ["Y", 0.5148, 0.2118, 0.6707], ["Ho", 0.8485, 0.9411, 0.7329], ["O", 0.1715, 0.3305, 0.9654], ["O", 0.029, 0.6983, 0.7855], ["O", 0.2429, 0.6995, 0.8506], ["Ho", 0.0832, 0.4429, 0.863], ["O", 0.1513, 0.181, 0.7977], ["Ho", 0.4859, 0.1649, 0.8061], ["O", 0.6544, 0.3354, 0.9658], ["Y", 0.719, 0.18, 0.8651], ["O", 0.6781, 0.3686, 0.6431], ["O", 0.0039, 0.5197, 0.9017], ["O", 0.0102, 0.5081, 0.6445], ["Y", 0.332, 0.4828, 0.9328], ["O", 0.0163, 0.5076, 0.9638], ["O", 0.1507, 0.8063, 0.7092], ["O", 0.7001, 0.4791, 0.9059], ["Y", 0.3297, 0.4023, 0.8096], ["O", 0.6683, 0.8403, 0.9606], ["O", 0.8619, 0.7704, 0.7039], ["Y", 0.1086, 0.4485, 0.7478], ["O", 0.672, 0.1946, 0.9115], ["O", 0.5051, 0.026, 0.6431], ["Ho", 0.7099, 0.7031, 0.8035], ["O", 0.0248, 0.9317, 0.7577], ["O", 0.0768, 0.0903, 0.7048], ["Ho", 0.1876, 0.1652, 0.7491], ["O", 0.7739, 0.7359, 0.8854], ["O", 0.909, 0.461, 0.7468], ["O", 0.1712, 0.8359, 0.6439], ["O", 0.8163, 0.1545, 0.6443], ["O", 0.3179, 0.1577, 0.9634], ["O", 0.1482, 0.45, 0.6993], ["Y", 0.1368, 0.9742, 0.9337], ["O", 0.5069, 0.0512, 0.8468], ["O", 0.3356, 0.4321, 0.7576], ["O", 0.0907, 0.4481, 0.8021]]}, "structure_after_r2scan": {"lattice_angstrom": [[9.228, 5.328, 0.0], [-9.228, 5.328, 0.0], [0.0, 0.0, 45.152]], "sites_fractional": [["Si", 0.998, 0.498, 0.608], ["Si", 0.1678, 0.8342, 0.6075], ["Si", 0.9991, 0.0067, 0.6065], ["Si", 0.1691, 0.3356, 0.6065], ["Si", 0.3334, 0.6681, 0.6061], ["Si", 0.3314, 0.167, 0.6083], ["Si", 0.5028, 0.5006, 0.6063], ["Si", 0.6667, 0.8308, 0.6079], ["Si", 0.5004, 0.0036, 0.6068], ["Si", 0.6681, 0.3396, 0.6073], ["Si", 0.8396, 0.6729, 0.6072], ["Si", 0.8287, 0.164, 0.6079], ["C", 0.1654, 0.6666, 0.5934], ["C", 0.3329, 0.0009, 0.5937], ["C", 0.1679, 0.1692, 0.593], ["C", 0.3358, 0.5025, 0.593], ["C", 0.5011, 0.8357, 0.5937], ["C", 0.4987, 0.3328, 0.5932], ["C", 0.6694, 0.6673, 0.5933], ["C", 0.8303, 0.9992, 0.593], ["C", 0.6666, 0.1707, 0.5936], ["C", 0.8352, 0.5036, 0.5935], ["C", 0.0037, 0.8395, 0.5936], ["C", 0.9987, 0.3317, 0.5939], ["Si", 0.1662, 0.6666, 0.5514], ["Si", 0.3331, 0.0001, 0.5516], ["Si", 0.167, 0.167, 0.5513], ["Si", 0.3337, 0.5002, 0.5511], ["Si", 0.5004, 0.8339, 0.5515], ["Si", 0.4995, 0.3328, 0.5514], ["Si", 0.6674, 0.6668, 0.5514], ["Si", 0.8325, 0.9997, 0.5514], ["Si", 0.6668, 0.1675, 0.5515], ["Si", 0.8336, 0.5005, 0.5515], ["Si", 0.0008, 0.8345, 0.5514], ["Si", 0.9994, 0.3327, 0.5517], ["C", 0.1667, 0.5, 0.5373], ["C", 0.3333, 0.8333, 0.5373], ["C", 0.1667, 1.0, 0.5373], ["C", 0.3333, 0.3333, 0.5373], ["C", 0.5, 0.6667, 0.5373], ["C", 0.5, 0.1667, 0.5373], ["C", 0.6667, 0.5, 0.5373], ["C", 0.8333, 0.8333, 0.5373], ["C", 0.6667, 1.0, 0.5373], ["C", 0.8333, 0.3333, 0.5373], ["C", 0.0, 0.6667, 0.5373], ["C", 0.0, 0.1667, 0.5373], ["Si", 0.1667, 0.5, 0.4954], ["Si", 0.3333, 0.8333, 0.4954], ["Si", 0.1667, 1.0, 0.4954], ["Si", 0.3333, 0.3333, 0.4954], ["Si", 0.5, 0.6667, 0.4954], ["Si", 0.5, 0.1667, 0.4954], ["Si", 0.6667, 0.5, 0.4954], ["Si", 0.8333, 0.8333, 0.4954], ["Si", 0.6667, 1.0, 0.4954], ["Si", 0.8333, 0.3333, 0.4954], ["Si", 0.0, 0.6667, 0.4954], ["Si", 0.0, 0.1667, 0.4954], ["C", 0.1667, 0.6667, 0.4814], ["C", 0.3333, 0.0, 0.4814], ["C", 0.1667, 0.1667, 0.4814], ["C", 0.3333, 0.5, 0.4814], ["C", 0.5, 0.8333, 0.4814], ["C", 0.5, 0.3333, 0.4814], ["C", 0.6667, 0.6667, 0.4814], ["C", 0.8333, 0.0, 0.4814], ["C", 0.6667, 0.1667, 0.4814], ["C", 0.8333, 0.5, 0.4814], ["C", 0.0, 0.8333, 0.4814], ["C", 0.0, 0.3333, 0.4814], ["Si", 0.1667, 0.6667, 0.4396], ["Si", 0.3333, 0.0, 0.4396], ["Si", 0.1667, 0.1667, 0.4396], ["Si", 0.3333, 0.5, 0.4396], ["Si", 0.5, 0.8333, 0.4396], ["Si", 0.5, 0.3333, 0.4396], ["Si", 0.6667, 0.6667, 0.4396], ["Si", 0.8333, 0.0, 0.4396], ["Si", 0.6667, 0.1667, 0.4396], ["Si", 0.8333, 0.5, 0.4396], ["Si", 0.0, 0.8333, 0.4396], ["Si", 0.0, 0.3333, 0.4396], ["C", 1.0, 0.5, 0.4258], ["C", 0.1667, 0.8333, 0.4258], ["C", 0.0, 0.0, 0.4258], ["C", 0.1667, 0.3333, 0.4258], ["C", 0.3333, 0.6667, 0.4258], ["C", 0.3333, 0.1667, 0.4258], ["C", 0.5, 0.5, 0.4258], ["C", 0.6667, 0.8333, 0.4258], ["C", 0.5, 1.0, 0.4258], ["C", 0.6667, 0.3333, 0.4258], ["C", 0.8333, 0.6667, 0.4258], ["C", 0.8333, 0.1667, 0.4258], ["Si", 1.0, 0.5, 0.3839], ["Si", 0.1667, 0.8333, 0.3839], ["Si", 0.0, 0.0, 0.3839], ["Si", 0.1667, 0.3333, 0.3839], ["Si", 0.3333, 0.6667, 0.3839], ["Si", 0.3333, 0.1667, 0.3839], ["Si", 0.5, 0.5, 0.3839], ["Si", 0.6667, 0.8333, 0.3839], ["Si", 0.5, 1.0, 0.3839], ["Si", 0.6667, 0.3333, 0.3839], ["Si", 0.8333, 0.6667, 0.3839], ["Si", 0.8333, 0.1667, 0.3839], ["C", 0.1667, 0.6667, 0.3699], ["C", 0.3333, 0.0, 0.3699], ["C", 0.1667, 0.1667, 0.3699], ["C", 0.3333, 0.5, 0.3699], ["C", 0.5, 0.8333, 0.3699], ["C", 0.5, 0.3333, 0.3699], ["C", 0.6667, 0.6667, 0.3699], ["C", 0.8333, 0.0, 0.3699], ["C", 0.6667, 0.1667, 0.3699], ["C", 0.8333, 0.5, 0.3699], ["C", 0.0, 0.8333, 0.3699], ["C", 0.0, 0.3333, 0.3699], ["H", 0.1667, 0.6667, 0.3462], ["H", 0.3333, 0.0, 0.3462], ["H", 0.1667, 0.1667, 0.3462], ["H", 0.3333, 0.5, 0.3462], ["H", 0.5, 0.8333, 0.3462], ["H", 0.5, 0.3333, 0.3462], ["H", 0.6667, 0.6667, 0.3462], ["H", 0.8333, 0.0, 0.3462], ["H", 0.6667, 0.1667, 0.3462], ["H", 0.8333, 0.5, 0.3462], ["H", 0.0, 0.8333, 0.3462], ["H", 0.0, 0.3333, 0.3462], ["Si", 0.0014, 0.4997, 0.0007], ["Si", 0.1683, 0.8305, 0.0009], ["Si", 0.9994, 0.0004, 0.0008], ["Si", 0.1659, 0.3313, 0.0011], ["Si", 0.3341, 0.6638, 0.9981], ["Si", 0.3281, 0.1629, 0.9995], ["Si", 0.5023, 0.4988, 0.9993], ["Si", 0.667, 0.8335, 0.9979], ["Si", 0.4973, 0.0028, 0.999], ["Si", 0.6638, 0.3329, 0.0012], ["Si", 0.8385, 0.6674, 0.9994], ["Si", 0.8304, 0.168, 0.9996], ["C", 0.169, 0.6648, 0.0139], ["C", 0.3321, 0.9995, 0.014], ["C", 0.1654, 0.1656, 0.0145], ["C", 0.335, 0.4994, 0.0131], ["C", 0.4999, 0.8338, 0.0118], ["C", 0.4962, 0.331, 0.0137], ["C", 0.6687, 0.6676, 0.0125], ["C", 0.8311, 0.0, 0.0129], ["C", 0.665, 0.1663, 0.0139], ["C", 0.8338, 0.4996, 0.0139], ["C", 0.0019, 0.834, 0.0138], ["C", 0.999, 0.3319, 0.014], ["Si", 0.1675, 0.6663, 0.0557], ["Si", 0.3332, 0.0001, 0.0557], ["Si", 0.1667, 0.1664, 0.056], ["Si", 0.3338, 0.5001, 0.0554], ["Si", 0.4999, 0.8333, 0.0548], ["Si", 0.4987, 0.3327, 0.0556], ["Si", 0.6671, 0.667, 0.0551], ["Si", 0.8324, 0.9998, 0.0553], ["Si", 0.6663, 0.1663, 0.0557], ["Si", 0.8335, 0.5001, 0.0557], ["Si", 0.0003, 0.8334, 0.0557], ["Si", 0.9994, 0.3328, 0.0558], ["C", 0.1667, 0.5, 0.0696], ["C", 0.3333, 0.8333, 0.0696], ["C", 0.1667, 1.0, 0.0696], ["C", 0.3333, 0.3333, 0.0696], ["C", 0.5, 0.6667, 0.0696], ["C", 0.5, 0.1667, 0.0696], ["C", 0.6667, 0.5, 0.0696], ["C", 0.8333, 0.8333, 0.0696], ["C", 0.6667, 1.0, 0.0696], ["C", 0.8333, 0.3333, 0.0696], ["C", 0.0, 0.6667, 0.0696], ["C", 0.0, 0.1667, 0.0696], ["Si", 0.1667, 0.5, 0.1115], ["Si", 0.3333, 0.8333, 0.1115], ["Si", 0.1667, 1.0, 0.1115], ["Si", 0.3333, 0.3333, 0.1115], ["Si", 0.5, 0.6667, 0.1115], ["Si", 0.5, 0.1667, 0.1115], ["Si", 0.6667, 0.5, 0.1115], ["Si", 0.8333, 0.8333, 0.1115], ["Si", 0.6667, 1.0, 0.1115], ["Si", 0.8333, 0.3333, 0.1115], ["Si", 0.0, 0.6667, 0.1115], ["Si", 0.0, 0.1667, 0.1115], ["C", 0.1667, 0.6667, 0.1255], ["C", 0.3333, 0.0, 0.1255], ["C", 0.1667, 0.1667, 0.1255], ["C", 0.3333, 0.5, 0.1255], ["C", 0.5, 0.8333, 0.1255], ["C", 0.5, 0.3333, 0.1255], ["C", 0.6667, 0.6667, 0.1255], ["C", 0.8333, 0.0, 0.1255], ["C", 0.6667, 0.1667, 0.1255], ["C", 0.8333, 0.5, 0.1255], ["C", 0.0, 0.8333, 0.1255], ["C", 0.0, 0.3333, 0.1255], ["Si", 0.1667, 0.6667, 0.1673], ["Si", 0.3333, 0.0, 0.1673], ["Si", 0.1667, 0.1667, 0.1673], ["Si", 0.3333, 0.5, 0.1673], ["Si", 0.5, 0.8333, 0.1673], ["Si", 0.5, 0.3333, 0.1673], ["Si", 0.6667, 0.6667, 0.1673], ["Si", 0.8333, 0.0, 0.1673], ["Si", 0.6667, 0.1667, 0.1673], ["Si", 0.8333, 0.5, 0.1673], ["Si", 0.0, 0.8333, 0.1673], ["Si", 0.0, 0.3333, 0.1673], ["C", 1.0, 0.5, 0.1811], ["C", 0.1667, 0.8333, 0.1811], ["C", 0.0, 0.0, 0.1811], ["C", 0.1667, 0.3333, 0.1811], ["C", 0.3333, 0.6667, 0.1811], ["C", 0.3333, 0.1667, 0.1811], ["C", 0.5, 0.5, 0.1811], ["C", 0.6667, 0.8333, 0.1811], ["C", 0.5, 1.0, 0.1811], ["C", 0.6667, 0.3333, 0.1811], ["C", 0.8333, 0.6667, 0.1811], ["C", 0.8333, 0.1667, 0.1811], ["Si", 1.0, 0.5, 0.2231], ["Si", 0.1667, 0.8333, 0.2231], ["Si", 0.0, 0.0, 0.2231], ["Si", 0.1667, 0.3333, 0.2231], ["Si", 0.3333, 0.6667, 0.2231], ["Si", 0.3333, 0.1667, 0.2231], ["Si", 0.5, 0.5, 0.2231], ["Si", 0.6667, 0.8333, 0.2231], ["Si", 0.5, 1.0, 0.2231], ["Si", 0.6667, 0.3333, 0.2231], ["Si", 0.8333, 0.6667, 0.2231], ["Si", 0.8333, 0.1667, 0.2231], ["C", 0.1667, 0.6667, 0.237], ["C", 0.3333, 0.0, 0.237], ["C", 0.1667, 0.1667, 0.237], ["C", 0.3333, 0.5, 0.237], ["C", 0.5, 0.8333, 0.237], ["C", 0.5, 0.3333, 0.237], ["C", 0.6667, 0.6667, 0.237], ["C", 0.8333, 0.0, 0.237], ["C", 0.6667, 0.1667, 0.237], ["C", 0.8333, 0.5, 0.237], ["C", 0.0, 0.8333, 0.237], ["C", 0.0, 0.3333, 0.237], ["H", 0.1667, 0.6667, 0.2607], ["H", 0.3333, 0.0, 0.2607], ["H", 0.1667, 0.1667, 0.2607], ["H", 0.3333, 0.5, 0.2607], ["H", 0.5, 0.8333, 0.2607], ["H", 0.5, 0.3333, 0.2607], ["H", 0.6667, 0.6667, 0.2607], ["H", 0.8333, 0.0, 0.2607], ["H", 0.6667, 0.1667, 0.2607], ["H", 0.8333, 0.5, 0.2607], ["H", 0.0, 0.8333, 0.2607], ["H", 0.0, 0.3333, 0.2607], ["O", 0.3336, 0.6534, 0.9612], ["O", 0.9604, 0.181, 0.7532], ["Y", 0.6865, 0.5469, 0.6742], ["O", 0.2435, 0.3719, 0.8465], ["Y", 0.9322, 0.6787, 0.7402], ["O", 0.1033, 0.9584, 0.8514], ["Y", 0.2214, 0.191, 0.8746], ["O", 0.7009, 0.1853, 0.7898], ["O", 0.5018, 0.5242, 0.7052], ["O", 0.0196, 0.0345, 0.9038], ["O", 0.5209, 0.6081, 0.8325], ["Y", 0.4818, 0.6601, 0.7389], ["O", 0.2754, 0.9129, 0.8024], ["O", 0.6847, 0.6471, 0.7555], ["Y", 0.9353, 0.1538, 0.8027], ["Y", 0.1921, 0.6755, 0.8017], ["O", 0.8565, 0.6906, 0.6437], ["Y", 0.6962, 0.6639, 0.9335], ["O", 0.5078, 0.5012, 0.6429], ["Ho", 0.0005, 0.2007, 0.6729], ["O", 0.3715, 0.8075, 0.9033], ["O", 0.8494, 0.9055, 0.8143], ["Ho", 0.3532, 0.8671, 0.7303], ["O", 0.1394, 0.3297, 0.9031], ["O", 0.6012, 0.4115, 0.7923], ["O", 0.3305, 0.1626, 0.6446], ["Ho", 0.3486, 0.5089, 0.6711], ["O", 0.9213, 0.1589, 0.8522], ["O", 0.3104, 0.06, 0.9017], ["Ho", 0.9958, 0.1706, 0.9362], ["O", 0.6225, 0.8969, 0.7444], ["Ho", 0.0664, 0.9131, 0.8039], ["Y", 0.2683, 0.8985, 0.8684], ["Ho", 0.5608, 0.4893, 0.8721], ["O", 0.3882, 0.1616, 0.7582], ["O", 0.1712, 0.8214, 0.9646], ["Y", 0.4662, 0.7493, 0.8649], ["O", 0.4185, 0.2459, 0.8396], ["Y", 0.4886, 0.2203, 0.9299], ["Y", 0.8762, 0.9249, 0.8661], ["O", 0.084, 0.7732, 0.9021], ["Y", 0.8245, 0.3667, 0.9349], ["O", 0.8152, 0.6014, 0.8335], ["O", 0.6404, 0.3616, 0.7064], ["Ho", 0.5696, 0.9284, 0.9298], ["O", 0.0008, 0.0072, 0.9644], ["O", 0.5212, 0.0528, 0.708], ["Y", 0.1569, 0.6488, 0.6718], ["Ho", 0.6124, 0.9428, 0.6735], ["Ho", 0.5402, 0.3975, 0.7443], ["O", 0.4951, 0.6199, 0.9], ["O", 0.8437, 0.3727, 0.8503], ["Ho", 0.0268, 0.8849, 0.672], ["O", 0.5095, 0.5, 0.9624], ["O", 0.3294, 0.6636, 0.6428], ["O", 0.3998, 0.7407, 0.6996], ["Y", 0.8988, 0.5932, 0.8773], ["O", 0.2862, 0.6657, 0.7592], ["O", 0.6761, 0.9277, 0.884], ["Y", 0.7272, 0.1769, 0.7373], ["O", 0.8025, 0.0825, 0.7019], ["O", 0.8278, 0.176, 0.9625], ["O", 0.8509, 0.6727, 0.9631], ["O", 0.4063, 0.3401, 0.9035], ["Y", 0.83, 0.4305, 0.8028], ["O", 0.6611, 0.8208, 0.6441], ["Y", 0.167, 0.6656, 0.932], ["O", 0.1788, 0.3407, 0.643], ["O", 0.4937, 0.0151, 0.9628], ["O", 0.9984, 0.0231, 0.6429], ["Y", 0.506, 0.1876, 0.6714], ["Ho", 0.8415, 0.9336, 0.7302], ["O", 0.1632, 0.3248, 0.9646], ["O", 0.9946, 0.6757, 0.7874], ["O", 0.2201, 0.663, 0.85], ["Ho", 0.0711, 0.4064, 0.8623], ["O", 0.1431, 0.1519, 0.7966], ["Ho", 0.4738, 0.1281, 0.8048], ["O", 0.6565, 0.3337, 0.9652], ["Y", 0.7041, 0.138, 0.865], ["O", 0.6664, 0.3545, 0.6438], ["O", 0.0018, 0.4855, 0.9027], ["O", 0.9981, 0.4965, 0.644], ["Y", 0.3324, 0.4616, 0.9317], ["O", 0.0059, 0.5004, 0.9644], ["O", 0.1308, 0.7704, 0.7111], ["O", 0.7014, 0.4528, 0.9066], ["Y", 0.3531, 0.3652, 0.8086], ["O", 0.6676, 0.8323, 0.9604], ["O", 0.8438, 0.7546, 0.7028], ["Y", 0.0953, 0.4271, 0.7471], ["O", 0.6591, 0.1581, 0.9113], ["O", 0.5042, 0.0133, 0.6437], ["Ho", 0.7044, 0.6666, 0.8041], ["O", 0.0098, 0.9142, 0.7562], ["O", 0.0667, 0.0713, 0.7035], ["Ho", 0.1767, 0.1479, 0.7475], ["O", 0.775, 0.71, 0.8868], ["O", 0.8897, 0.4327, 0.7473], ["O", 0.1648, 0.8279, 0.6447], ["O", 0.8159, 0.1478, 0.6441], ["O", 0.3144, 0.152, 0.963], ["O", 0.1391, 0.4307, 0.6992], ["Y", 0.1305, 0.9527, 0.9339], ["O", 0.4939, 0.9896, 0.8455], ["O", 0.3274, 0.4035, 0.7578], ["O", 0.0475, 0.4202, 0.8009]]}, "definitions": "The barrier for holes is the channel's valence edge less the insulator's, and that for electrons is the insulator's conduction edge less the channel's. By our own rule, the glass's valence edge passes over one filled level for every 20 anions, which in oxides usually puts it 0.2 to 0.7 eV under the highest, and with nitrogen can put it further. Its conduction edge passes over up to as many empty levels that are spread over fewer than ten atoms.", "run_times": ["r²SCAN and HSE06 on the channel's crystal in our DFT code (8 atoms): 8 s on 16 vCPUs (Intel Xeon).", "melt, quench and vibrations of the glass with PET-MAD, 6 runs (100 atoms): 1,568 to 2,231 s each on 4 vCPUs (AMD EPYC).", "r²SCAN relaxation of the glass in our DFT code, 6 runs (100 atoms): 233 to 641 s each on 16 vCPUs (Intel Xeon).", "levels of the glass in our DFT code, once with HSE06 and twice with dielectric-dependent PBE0, 6 runs (100 atoms): 333 to 576 s each on 16 vCPUs (Intel Xeon).", "melt and quench of the insulator on the channel with PET-MAD, 10 runs (275 atoms): 631 to 1,515 s each on 16 vCPUs (AMD EPYC, Intel Xeon).", "r²SCAN relaxation of the stack in our DFT code, 10 runs (371 atoms): 283 to 717 s each on 16 vCPUs (Intel Xeon)."]}